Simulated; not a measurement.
{"formula": "Ca3AsN", "space_group": "Pnma", "property": "Bader charges", "method": {"name": "r²SCAN, with Bader's analysis of the density", "program": "our DFT code", "known_error": "In our tests on over 100 crystals, our DFT code's and VASP's mean charges of an element differed by 0.01 e in the median, and by about 0.3 e at most, in perchlorates, where our DFT code's match a calculation with all the electrons."}, "notes": ["A Bader charge is not an oxidation state: in a salt it's usually smaller, and in an alloy it also counts how the atoms share the space.", "Our own script averages the atoms' charges, and gives any maximum of the density on a bond between two like atoms of a non-metal or metalloid to those atoms.", "The remaining notes are on the crystal's structure and ground state.", "The gap in r²SCAN is typically 20 to 30% too narrow, by our tests."], "structure": {"cell": {"a": 6.699, "b": 9.502, "c": 6.701}, "sites": [["Ca", "4c", 0.0062, 0.25, 0.0396], ["Ca", "8d", 0.2186, 0.0204, 0.7186], ["As", "4c", 0.4834, 0.25, -0.0019], ["N", "4a", 0, 0, 0]], "relaxed_in": "r²SCAN", "starting_structure": "a measured one from the Crystallography Open Database"}, "values": {"mean_charges_e": {"Ca": 1.4, "As": -2.12, "N": -2.06}, "mean_basin_volumes_Å3": {"Ca": 14.1, "As": 44.8, "N": 19.5}}, "ground_state": {"method": "r²SCAN", "program": "our DFT code", "energy_above_hull_meV_per_atom": 0, "magnetic_order": "none"}, "run_times": {"this_property": ["Our DFT code, r²SCAN single point with Bader charges (20 atoms, 96 k-points): 26 s on 4 vCPUs (AMD EPYC)."]}}